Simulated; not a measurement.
{"formula": "SrMoF5", "space_group": "C2/c", "property": "electronic permittivity and Born charges", "method": {"name": "HSE06 perturbation theory, with the ions held, on the structure from r²SCAN+U (U = 2.7 eV on Mo), in its magnetic order", "program": "dft", "known_error": "In our tests of HSE06 on 15 magnetic insulators, beside four in which it gave no value or didn't finish, the electronic permittivity was typically 6% from the measured one, and no crystal's mean error was much over 10%, except in two compounds of Eu, whose values were 20 and 51% too high, but no tested crystal had a moment on a 4d or 5d metal."}, "notes": ["The indices and the reflectance, at normal incidence, hold well below the gap and above the vibrations, and the polarisability is by Clausius and Mossotti's relation. A single permittivity is a mean over directions, and the single index and the reflectance follow from the mean electronic permittivity. The principal indices are listed lowest first, and the birefringence is their spread.", "Tensors have x along a and y in the plane of a and b, and a Born tensor is that of the atom at its site's listed position, with a row for each direction of the field. An element's sites are numbered in the structure's order.", "The structure's stability wasn't tested in HSE06.", "The remaining notes are on the crystal's structure and ground state.", "The gap in r²SCAN+U may be too narrow, but a U on Mo or W can also open a gap in a crystal that is really a metal.", "r²SCAN+U can choose the wrong magnetic order, or give one to a crystal that really has none."], "caution": "The crystal's structure or ground state is in some doubt; see the notes after the results.", "structure": {"cell": {"a": 9.641, "b": 6.959, "c": 8.064, "beta": 114.65}, "sites": [["Sr", "4e", 0, 0.4585, 0.25], ["Mo", "4a", 0, 0, 0], ["F", "4e", 0, 0.0852, 0.25], ["F", "8f", 0.0093, 0.2951, 0.9726], ["F", "8f", 0.231, 0.0209, 0.6187]], "relaxed_in": "r²SCAN+U (U = 2.7 eV on Mo)", "starting_structure": "a guess, made by putting other elements into a known structure and scaling its cell"}, "values": {"electronic_permittivity": 2.13, "refractive_index": 1.46, "principal_refractive_indices": [1.454, 1.457, 1.466], "birefringence": 0.012, "reflectance_below_the_gap": 0.035, "electronic_polarisability_Å3_per_formula_unit": 8.02, "electronic_permittivity_tensor": [[2.14, 0, 0.01], [0, 2.11, 0], [0.01, 0, 2.13]], "born_charges_e": [{"site": "Sr", "mean": 2.55, "tensor": [[2.66, 0, 0.11], [0, 2.54, 0], [0.12, 0, 2.45]]}, {"site": "Mo", "mean": 3.26, "tensor": [[3.32, -0.26, 0.1], [-0.15, 3.25, 0.17], [0.09, 0.34, 3.21]]}, {"site": "F1", "mean": -1.17, "tensor": [[-0.74, 0, 0.73], [0, -0.78, 0], [0.73, 0, -2.0]]}, {"site": "F2", "mean": -1.16, "tensor": [[-0.64, -0.11, 0.17], [-0.08, -1.9, 0.13], [0.17, 0.17, -0.93]]}, {"site": "F3", "mean": -1.16, "tensor": [[-1.98, -0.13, -0.64], [-0.09, -0.6, -0.03], [-0.64, -0.03, -0.9]]}]}, "ground_state": {"method": "r²SCAN+U", "program": "dft", "energy_above_hull_meV_per_atom": 25, "magnetic_order": "antiferromagnetic"}, "notes_on_the_results": {"notes": ["The remaining notes are on the crystal's structure and ground state.", "In rougher runs, whose k-points may differ, another magnetic order lies only 2.3 meV per Mo above the one that is given, and has a gap in r²SCAN+U that is about 0.5 eV narrower."]}, "run_times": {"this_property": ["HSE06 single point (14 atoms, 15 k-points, spin-polarised): 16 s on 16 vCPUs (AMD EPYC).", "HSE06 DFPT permittivity and Born charges with their ground state (14 atoms, 15 k-points, spin-polarised): 9.2 min on 16 vCPUs (AMD EPYC).", "Together these used 2.5 vCPU-hours."]}}